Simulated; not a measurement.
{"film": "amorphous In–Ga–Zn oxide (In:Ga:Zn = 1:2:1)", "defect": "an oxygen vacancy", "method": "Plane-wave PAW DFT in VASP 6.6.1, with the potentials In_d, Ga_d_GW, Zn, O and H, at 450 eV, in a periodic amorphous cell of about 72 metal atoms, made self-consistent at the one k-point (¼, ¼, ¼). Each run begins with a rough one in PBEsol, which in a charged cell gives a BRMIX warning, as it starts from neutral atoms. Every run is a single point at a structure that r²SCAN relaxed in our DFT code, in a cell that a learned potential had quenched. A defect's structure is a minimum from a search about one site. It needn't be the lowest there, nor its charge the stable one. The cell has one defect for about 100 O, and a uniform background cancels any charge. Its O are matched to the perfect film's by the least movement, which also names any vacant site, and a distance from the defect is from the nearest of that site and its H. r²SCAN and LAK are meta-GGAs, and HSE06 is a screened hybrid. A shift is a core electron's binding energy, as XPS sees it, less its element's mean in the perfect cell. An initial-state shift has no hole, and is that of the depth of r²SCAN's 1s level, for the metals too. A shift with the hole comes from the cost in total energy of taking an electron from one atom's O 1s, In 3d, Ga 2p or Zn 2p shell and out of the cell, while the valence electrons relax, without spin, and the atoms and the other core electrons are held. That cost less the 1s level's depth is set against its mean over eight O, or two atoms of that metal, drawn at random from the perfect cell, and the difference is added to the initial-state shift. A defect's cell is aligned with the perfect one on the levels of the half of the atoms that lie furthest from the defect. The atoms described are any hydroxyl's O, the nearest metal to any H on metal and, where electrons are trapped, the nearby metal or pair of metals whose spheres gain most s electrons in r²SCAN. Beside an H, those must also match the metals that hold the electrons in our DFT code. If that leaves no O or no metal, the most changed one is added, which is that within 4 Å whose 1s level the defect moves most, up or down. In, Ga and Zn count as bonded to O within 2.65, 2.35 and 2.5 Å, and to H within 2.45, 2.2 and 2.25, and H to O within 1.3.", "film's_making": "The film is modelled by 8 cubic, periodic and stoichiometric cells of 171 atoms, with no surface and no hydrogen of their own. A learned potential cooled each from a melt, at 10 K/ps from 1,900 to 700 K, at no pressure. r²SCAN relaxed the cells to zero pressure, though a cube keeps a shear stress of about 1 GPa, and aged them: it put a vacancy (neutral, and +2) or a proton at each O, or a hydride beside each metal atom, relaxed, undid that and relaxed again, and kept any form that was over 0.04 eV lower with no O–O or metal–metal bond. A wider search can still find lower ones. A sputtered or ALD film isn't made so, and its structure may differ.", "known_errors": "An initial-state shift can have the wrong sign beside a defect: in our first 450 or so defects, r²SCAN's hole added 0.4 to 1.0 eV at a hydroxyl, and took 0.3 to 1.0 eV from a metal with trapped electrons, 0.2 ± 0.1 from a hydride's metal and 0.1 ± 0.2 from an O beside a vacancy. Beside a charged defect that was alone, with no free carriers, the shifts would be roughly 0.2 eV higher for each positive charge and lower for each negative one, which can be 100% of them, and that isn't added. The few drawn atoms leave the zero of the shifts with a hole unsure by about 0.04 eV, or 8% of a shift of 0.5 eV. In five defects' cells, a cutoff of 600 eV or four k-points moved r²SCAN's shifts by at most 0.01 eV, or 2% of their mean size. Between gases, such shifts were within about 5% of those of PySCF with all electrons, though each metal had only two or three gases. No larger cell was tried, and no second code has repeated a film.", "lab_check": "Against hydroxyls' measured O 1s shifts in eight crystalline hydroxides and oxyhydroxides, r²SCAN's were 14% (0.16 eV) off on average, mostly too small, which passes our bar of 25%. LAK's and HSE06's were 12% off. In amorphous InGaZnO₄, ZnGa₂O₄ and ZnAl₂O₄, seven separations of O 1s from a metal's line, less the same in that metal's own oxide, were 92% (0.23 eV) off in r²SCAN, which misses that bar, though the sources themselves scatter by 0.1 to 0.3 eV. The shifts of metal–metal bonds in GaSe and InSe had the right sign and were 33% too small, but are too few for a test. No shift at a vacancy or a hydride was checked.", "series": "XPS shifts: oxygen vacancies in amorphous In–Ga–Zn oxide (In:Ga:Zn = 1:2:1)", "cell": {"name": "cell 6, site 138", "atoms_with_no_defect": "In18 Ga36 Zn18 O99", "side_Å": 13.02, "film's_density_g/cm³": 5.66}, "charge": "0", "metals_about_the_vacant_site_in_the_perfect_film": "InGa2", "atoms_within_4_Å_of_the_defect_or_described_below,_by_their_numbers_in_this_cell,_xyz_in_Å": "the vacant site: 0.00 0.00 0.00; Ga 51: 1.36 -0.35 0.75; Ga 26: -0.69 -1.48 -0.03; O 137: 2.48 0.46 -0.53; O 129: -2.52 -0.83 0.38; O 163: 1.40 0.90 2.10; In 16: 1.44 0.98 -2.26; O 126: -1.04 -0.64 2.60; Ga 29: -2.13 0.83 2.05; Zn 56: -1.31 2.58 -1.06; O 151: 0.45 2.70 -1.59; O 111: -1.38 -2.37 -1.58; O 113: -2.08 1.02 -2.17; O 93: -2.58 1.86 0.44; O 136: -0.44 -3.07 0.94; O 73: 0.94 -0.98 -2.94; Ga 30: -3.13 0.48 -0.76; O 157: 2.32 -1.79 1.52; Zn 58: 0.29 0.44 3.58; Zn 65: 2.37 2.46 1.76; O 100: -1.29 2.06 3.07", "atoms": [{"line": "O 1s of atom 137", "is": "the most changed O within 4 Å", "neighbours_(and_how_many_O_each_metal_has)": "Ga at 1.87 Å (5 O), Ga at 1.88 Å (3 O), In at 2.08 Å (5 O)", "from_the_defect_Å": 2.57, "in_the_perfect_film": "Ga at 1.84 Å (5 O), Ga at 1.86 Å (4 O), In at 2.15 Å (5 O)", "moved_from_there_Å": 0.13, "initial-state_shift_in_r²SCAN_eV": -0.09, "of_which_the_change_from_the_perfect_film_eV": 0.3, "shift_with_the_hole_eV": {"r²SCAN": -0.07, "LAK": -0.1, "HSE06": -0.08}}, {"line": "Ga 2p of atom 26", "is": "a metal with a share of the trapped electrons", "neighbours": "O at 1.88, 1.92 and 1.98 Å; nearest metal Ga at 2.47 Å", "from_the_defect_Å": 1.63, "in_the_perfect_film": "O at 1.82, 1.82, 1.86 and 1.92 Å; nearest metal Zn at 2.80 Å", "moved_from_there_Å": 0.31, "s_electrons_gained_in_r²SCAN": 0.11, "initial-state_shift_in_r²SCAN_eV": 0.01, "of_which_the_change_from_the_perfect_film_eV": 0.06, "shift_with_the_hole_eV": {"r²SCAN": -0.45, "LAK": -0.44, "HSE06": -0.5}}, {"line": "Ga 2p of atom 51", "is": "a metal with a share of the trapped electrons", "neighbours": "O at 1.85, 1.88 and 1.89 Å; nearest metal Ga at 2.47 Å", "from_the_defect_Å": 1.59, "in_the_perfect_film": "O at 1.82, 1.85, 1.86 and 1.90 Å; nearest metal In at 3.07 Å", "moved_from_there_Å": 0.45, "s_electrons_gained_in_r²SCAN": 0.07, "initial-state_shift_in_r²SCAN_eV": -0.24, "of_which_the_change_from_the_perfect_film_eV": 0.06, "shift_with_the_hole_eV": {"r²SCAN": -0.67, "LAK": -0.7, "HSE06": -0.73}}], "other_atoms_within_4_Å": {"columns": "the atom (and its neighbours), its distance from the defect in Å, its initial-state shift in r²SCAN, and the change in that from the perfect film, in eV", "rows": ["O 129 (Ga2Zn) 2.68 0.39 0.13", "O 163 (GaZn2) 2.68 -0.60 -0.14", "In 16 (5 O) 2.85 -0.34 -0.02", "O 126 (Ga2Zn) 2.88 -0.22 -0.18", "Ga 29 (4 O) 3.07 -0.01 -0.14", "Zn 56 (4 O) 3.09 0.25 -0.08", "O 151 (InGaZn) 3.17 -0.06 0.05", "O 111 (InGa2) 3.17 -0.11 0.05", "O 113 (Ga2Zn) 3.17 0.36 -0.12", "O 93 (InGa2Zn) 3.21 0.71 -0.09", "O 136 (GaZn2) 3.24 -0.41 -0.17", "O 73 (In3Zn, was In3) 3.24 -0.65 0.28", "Ga 30 (4 O) 3.26 0.62 0.01", "O 157 (InGa2) 3.30 -0.20 -0.12", "Zn 58 (5 O) 3.62 -0.57 -0.27", "Zn 65 (3 O, was 4 O) 3.84 0.08 0.09", "O 100 (InGaZn) 3.92 -0.78 -0.24"]}, "initial-state_shifts_in_r²SCAN_of_the_cell's_98_O": {"mean_change_from_the_perfect_film_of_the_12_within_4_Å_eV": -0.02, "greatest_eV": {"here": 1.1, "at_the_same_sites_in_the_perfect_film": 1.08}, "number_over_+0.8_eV": {"here": 2, "at_the_same_sites_in_the_perfect_film": 3}}, "mean_seconds_for_one_hole_on_16_vCPUs,_with_the_last_two_starting_from_r²SCAN's_orbitals": {"the start in PBEsol": 273, "r²SCAN": 447, "LAK": 473, "HSE06": 2817}, "run_times": ["r²SCAN ground state, with core levels and field gradients, in VASP, 2 runs (170 to 171 atoms): 782 to 1,251 s each on 16 vCPUs (AMD EPYC, Intel Xeon).", "single points with a core hole in r²SCAN, then LAK, then HSE06, in VASP, 3 runs (170 atoms): 3,627 to 4,746 s each on 16 vCPUs (AMD EPYC, Intel Xeon).", "LAK ground state, with core levels and field gradients, in VASP (170 atoms): 1,886 s on 16 vCPUs (Intel Xeon).", "HSE06 ground state, with core levels and field gradients, in VASP (170 atoms): 3,766 s on 16 vCPUs (AMD EPYC)."]}